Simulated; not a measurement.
{"material": "amorphous Ga₀.₆Hf₀.₄O₁.₇ on GaN", "family": "amorphous insulators on GaN and silicon carbide", "design": {"channel": "GaN", "host": "Ga", "guest": "Hf", "share": 0.4, "nitrogen": 0}, "what": "one cell of amorphous Ga₀.₆Hf₀.₄O₁.₇", "formula": "Ga24Hf16O68", "method": "Quenched from the melt with the learned potential PET-MAD, which also gave the vibrations, and relaxed with its cell in r²SCAN (our DFT code). The gap with vibrations is from one snapshot, so its difference from the gap at rest is noisy. A gap is at Γ. It passes over one filled level for every 20 anions, and up to as many empty ones that are spread over fewer than ten atoms. The optical permittivity is from r²SCAN in VASP.", "check_against_measurements": {"summary": "Barriers for holes were compared with 18 photoemission values from three groups, mostly of simple oxides on GaN. A change of insulator within one group's values was 0.63 eV off, against 1.03 eV for predicting no change, but among the metal oxides alone it was hardly better than predicting no change. Barriers for electrons failed the same check (1.6 eV off, no better than no change), and oxynitrides, the interface's own dipole and the other properties are unchecked.", "properties": {"barrier for holes": {"bar": "missed, with an error in a change of 0.63 eV, where 0.5 was allowed and predicting no change gives 1.03", "least_change_taken_as_resolved": "0.65 eV"}}, "failed": {"barrier for electrons": "an error in a change of 1.63 eV, against a bar of 0.50 and 1.60 for predicting no change"}}, "known_limit": "Against 12 measured cases on GaN and SiC, ten of this method's conduction edges were within about 0.8 eV, as often high as low. MgO's was about 3 eV too low, and that of an oxide of Al and Ti 1.5 eV too high. So a change in the barrier for electrons between insulators was no better than predicting none.", "caveats": ["By our own rule, a cell is partly crystallised if its cations' strongest Bragg peak is over half a perfect crystal's. Glassy ones have 0.15 to 0.4 of it, and some lie between.", "The hybrid's gaps of these glasses can miss those of real films by about 2 eV either way. Silica's is 9.9 eV against a measured 8.9 (Afanas'ev and Stesmans, 2000), and MgO's barriers on GaN are 2.3 eV for holes and 0.1 for electrons, against a measured 1.2 and 2.8 (Supardan and colleagues, 2019)."], "quench_ps": 14.7, "partly_crystallised": false, "density_g_cm3": 6.386, "optical_permittivity_zz": 3.414, "gap_ev": {"r2scan": 3.556, "hse06": 4.678, "dielectric_dependent_pbe0": 5.845, "dielectric_dependent_pbe0_with_vibrations": 5.418}, "cations": {"Ga": {"anions_around": 4.333, "median_bond_angstrom": 1.888}, "Hf": {"anions_around": 5.875, "median_bond_angstrom": 2.095}}, "largest_force_left_ev_angstrom": 0.027, "structure_from_learned_potential": {"lattice_angstrom": [[11.38, 0.0, 0.0], [0.0, 11.38, 0.0], [0.0, 0.0, 11.38]], "sites_fractional": [["O", 0.8132, 0.2489, 0.9942], ["O", 0.9369, 0.3773, 0.1817], ["Ga", 0.5084, 0.7528, 0.2451], ["O", 0.7628, 0.1013, 0.6463], ["O", 0.0947, 0.5471, 0.3247], ["O", 0.6494, 0.9141, 0.5306], ["O", 0.165, 0.5308, 0.798], ["O", 0.1116, 0.4575, 0.0591], ["O", 0.5378, 0.7251, 0.4032], ["Ga", 0.7417, 0.9374, 0.6679], ["O", 0.7682, 0.7735, 0.0462], ["Hf", 0.3983, 0.7246, 0.5289], ["O", 0.8293, 0.2055, 0.385], ["Hf", 0.3303, 0.7403, 0.0275], ["O", 0.273, 0.1027, 0.4542], ["Hf", 0.9819, 0.3293, 0.009], ["O", 0.0302, 0.6642, 0.576], ["Hf", 0.6217, 0.4198, 0.5137], ["Hf", 0.8583, 0.6264, 0.966], ["O", 0.5162, 0.7654, 0.6472], ["O", 0.5131, 0.5683, 0.7931], ["O", 0.3595, 0.5686, 0.9789], ["Hf", 0.9802, 0.8097, 0.4962], ["Ga", 0.8587, 0.775, 0.1903], ["Hf", 0.5267, 0.9949, 0.1416], ["Ga", 0.4364, 0.4606, 0.7079], ["O", 0.3391, 0.3101, 0.0199], ["O", 0.9806, 0.8718, 0.132], ["Hf", 0.7049, 0.8118, 0.401], ["O", 0.5197, 0.4706, 0.3662], ["Ga", 0.0206, 0.0223, 0.6598], ["Ga", 0.0276, 0.5173, 0.1822], ["Hf", 0.2409, 0.1578, 0.0379], ["Ga", 0.0669, 0.446, 0.4599], ["Ga", 0.854, 0.2124, 0.5586], ["O", 0.4632, 0.1002, 0.2634], ["O", 0.1268, 0.2611, 0.9382], ["O", 0.6059, 0.9738, 0.977], ["O", 0.3217, 0.6416, 0.3737], ["Ga", 0.832, 0.5594, 0.5312], ["O", 0.3751, 0.9543, 0.7543], ["O", 0.2238, 0.8133, 0.915], ["Hf", 0.6582, 0.5258, 0.2524], ["Ga", 0.8149, 0.0965, 0.0608], ["O", 0.6168, 0.8817, 0.249], ["O", 0.2609, 0.7324, 0.6585], ["O", 0.1315, 0.8099, 0.3807], ["Ga", 0.6329, 0.6692, 0.7258], ["Ga", 0.1538, 0.6035, 0.6583], ["O", 0.9459, 0.1385, 0.1639], ["Ga", 0.211, 0.9505, 0.4429], ["O", 0.1355, 0.0115, 0.0504], ["O", 0.8997, 0.9136, 0.6214], ["Ga", 0.9462, 0.2521, 0.2854], ["O", 0.508, 0.3353, 0.6285], ["O", 0.4272, 0.5398, 0.566], ["O", 0.7162, 0.8126, 0.7752], ["O", 0.2032, 0.487, 0.5374], ["Hf", 0.5568, 0.5783, 0.9733], ["Ga", 0.1854, 0.6876, 0.2974], ["O", 0.7296, 0.3083, 0.6037], ["O", 0.514, 0.7526, 0.9569], ["O", 0.6868, 0.5549, 0.6178], ["O", 0.7487, 0.4813, 0.4028], ["O", 0.5743, 0.3913, 0.9609], ["O", 0.3234, 0.3076, 0.3814], ["Ga", 0.4894, 0.9382, 0.6207], ["Ga", 0.4834, 0.0225, 0.8679], ["O", 0.0678, 0.2988, 0.3824], ["O", 0.1016, 0.039, 0.3361], ["O", 0.7039, 0.6214, 0.875], ["O", 0.5218, 0.6145, 0.1615], ["O", 0.3498, 0.373, 0.8061], ["Ga", 0.6903, 0.2116, 0.2926], ["O", 0.2135, 0.6926, 0.144], ["Ga", 0.0475, 0.0058, 0.1911], ["Ga", 0.2368, 0.8667, 0.76], ["O", 0.6884, 0.1015, 0.1675], ["Ga", 0.1845, 0.1907, 0.3502], ["O", 0.0986, 0.9622, 0.792], ["Ga", 0.6664, 0.8288, 0.9326], ["O", 0.4096, 0.8489, 0.1561], ["O", 0.8729, 0.8561, 0.3433], ["O", 0.9323, 0.6341, 0.1346], ["O", 0.5923, 0.0018, 0.7387], ["Hf", 0.0239, 0.8977, 0.9494], ["O", 0.8829, 0.0029, 0.952], ["O", 0.5268, 0.1829, 0.8343], ["Hf", 0.3497, 0.4748, 0.4215], ["O", 0.491, 0.0978, 0.5655], ["O", 0.6782, 0.3455, 0.2026], ["O", 0.9353, 0.4399, 0.5443], ["O", 0.9982, 0.1692, 0.6075], ["Hf", 0.2354, 0.4485, 0.9303], ["O", 0.7151, 0.5244, 0.0749], ["O", 0.594, 0.2526, 0.4154], ["Ga", 0.4538, 0.299, 0.912], ["O", 0.1987, 0.2018, 0.1919], ["O", 0.1133, 0.9241, 0.5676], ["Ga", 0.7101, 0.3617, 0.0439], ["O", 0.3974, 0.0627, 0.0091], ["O", 0.8173, 0.7168, 0.5087], ["O", 0.3652, 0.8922, 0.4951], ["Hf", 0.4345, 0.1703, 0.4146], ["O", 0.9091, 0.4591, 0.9304], ["O", 0.9684, 0.7411, 0.9006], ["Hf", 0.605, 0.1807, 0.6712], ["O", 0.7388, 0.6803, 0.2719]]}, "structure_after_r2scan": {"lattice_angstrom": [[11.311, 0.103, -0.072], [0.103, 11.525, -0.092], [-0.072, -0.092, 11.206]], "sites_fractional": [["O", 0.8079, 0.2463, 0.9921], ["O", 0.9367, 0.3721, 0.1785], ["Ga", 0.5103, 0.7563, 0.243], ["O", 0.7632, 0.1013, 0.6464], ["O", 0.1056, 0.5416, 0.3215], ["O", 0.6501, 0.9136, 0.5323], ["O", 0.1632, 0.5426, 0.8019], ["O", 0.1126, 0.4451, 0.0546], ["O", 0.5422, 0.7236, 0.4016], ["Ga", 0.7433, 0.9387, 0.6728], ["O", 0.7694, 0.7662, 0.0467], ["Hf", 0.4005, 0.7249, 0.5273], ["O", 0.8293, 0.2073, 0.3862], ["Hf", 0.3325, 0.7474, 0.0251], ["O", 0.2752, 0.1049, 0.4583], ["Hf", 0.9762, 0.3258, 0.9993], ["O", 0.0351, 0.6667, 0.5738], ["Hf", 0.6213, 0.4217, 0.5153], ["Hf", 0.8644, 0.6233, 0.9606], ["O", 0.5179, 0.7679, 0.6481], ["O", 0.5116, 0.5711, 0.7902], ["O", 0.3641, 0.5755, 0.9808], ["Hf", 0.983, 0.8112, 0.4996], ["Ga", 0.8618, 0.7689, 0.1908], ["Hf", 0.5248, 0.9968, 0.1436], ["Ga", 0.4344, 0.4631, 0.7048], ["O", 0.3215, 0.3072, 0.0115], ["O", 0.9819, 0.8649, 0.1344], ["Hf", 0.7069, 0.8102, 0.4019], ["O", 0.5193, 0.469, 0.3608], ["Ga", 0.0209, 0.0258, 0.6652], ["Ga", 0.0294, 0.5069, 0.1805], ["Hf", 0.2304, 0.1513, 0.0364], ["Ga", 0.0713, 0.4465, 0.4621], ["Ga", 0.8524, 0.2109, 0.5602], ["O", 0.4599, 0.1024, 0.2658], ["O", 0.1032, 0.2284, 0.9355], ["O", 0.6058, 0.974, 0.9791], ["O", 0.3227, 0.6445, 0.3697], ["Ga", 0.8333, 0.562, 0.5328], ["O", 0.3745, 0.9567, 0.7507], ["O", 0.2247, 0.8145, 0.9083], ["Hf", 0.6597, 0.5261, 0.2522], ["Ga", 0.812, 0.0952, 0.0598], ["O", 0.6189, 0.8818, 0.248], ["O", 0.2651, 0.733, 0.6558], ["O", 0.131, 0.8108, 0.3821], ["Ga", 0.6333, 0.6717, 0.7257], ["Ga", 0.1591, 0.6077, 0.6581], ["O", 0.9396, 0.1296, 0.1696], ["Ga", 0.2129, 0.9537, 0.446], ["O", 0.1374, 0.0014, 0.059], ["O", 0.9029, 0.9155, 0.6264], ["Ga", 0.9457, 0.2505, 0.2845], ["O", 0.5061, 0.3355, 0.6273], ["O", 0.4339, 0.5395, 0.5597], ["O", 0.7179, 0.8134, 0.7772], ["O", 0.2094, 0.4893, 0.5399], ["Hf", 0.5608, 0.5802, 0.971], ["Ga", 0.1833, 0.6893, 0.2932], ["O", 0.7297, 0.3093, 0.6082], ["O", 0.516, 0.7542, 0.9575], ["O", 0.689, 0.5566, 0.6185], ["O", 0.7495, 0.4803, 0.4046], ["O", 0.5632, 0.3937, 0.9638], ["O", 0.319, 0.3114, 0.3824], ["Ga", 0.4914, 0.94, 0.6182], ["Ga", 0.4824, 0.0247, 0.8674], ["O", 0.0659, 0.2994, 0.3861], ["O", 0.1019, 0.0387, 0.3416], ["O", 0.7066, 0.6194, 0.8717], ["O", 0.5251, 0.618, 0.1603], ["O", 0.3455, 0.3819, 0.8039], ["Ga", 0.6888, 0.2133, 0.293], ["O", 0.2141, 0.6956, 0.1381], ["Ga", 0.044, 0.9991, 0.1964], ["Ga", 0.2344, 0.8727, 0.7522], ["O", 0.684, 0.103, 0.1673], ["Ga", 0.1833, 0.1902, 0.3532], ["O", 0.0975, 0.9676, 0.7994], ["Ga", 0.6681, 0.8303, 0.9355], ["O", 0.4076, 0.8534, 0.1583], ["O", 0.8751, 0.8538, 0.346], ["O", 0.9386, 0.6282, 0.1328], ["O", 0.5943, 0.0051, 0.7403], ["Hf", 0.0241, 0.8934, 0.9509], ["O", 0.8784, 0.9959, 0.9528], ["O", 0.5218, 0.1842, 0.836], ["Hf", 0.3487, 0.4782, 0.4127], ["O", 0.4932, 0.0988, 0.5651], ["O", 0.6769, 0.3456, 0.2036], ["O", 0.9408, 0.4468, 0.5484], ["O", 0.9984, 0.1687, 0.6092], ["Hf", 0.2408, 0.4639, 0.9326], ["O", 0.7178, 0.5191, 0.0727], ["O", 0.5937, 0.2541, 0.4178], ["Ga", 0.4444, 0.2998, 0.9116], ["O", 0.1902, 0.2018, 0.1922], ["O", 0.122, 0.9247, 0.5774], ["Ga", 0.7032, 0.3587, 0.0428], ["O", 0.3939, 0.0616, 0.009], ["O", 0.8201, 0.7179, 0.5125], ["O", 0.3673, 0.891, 0.4919], ["Hf", 0.4329, 0.1772, 0.4177], ["O", 0.9112, 0.4579, 0.9175], ["O", 0.9711, 0.7383, 0.8977], ["Hf", 0.6056, 0.1829, 0.6734], ["O", 0.7445, 0.6769, 0.2729]]}, "run_times": ["r²SCAN and HSE06 on the channel's crystal in our DFT code (4 atoms): 11 s on 16 vCPUs (Intel Xeon).", "melt, quench and vibrations of the glass with PET-MAD, 6 runs (108 atoms): 5,828 to 6,264 s each on 4 vCPUs (AMD EPYC).", "r²SCAN relaxation of the glass in our DFT code, 6 runs (108 atoms): 236 to 1,474 s each on 16 vCPUs (AMD EPYC, Intel Xeon).", "levels of the glass in our DFT code, once with HSE06 and twice with dielectric-dependent PBE0, 6 runs (108 atoms): 441 to 980 s each on 16 vCPUs (AMD EPYC, Intel Xeon).", "melt and quench of the insulator on the channel with PET-MAD, 10 runs (293 atoms): 971 to 2,574 s each on 16 vCPUs (AMD EPYC, Intel Xeon).", "r²SCAN relaxation of the stack in our DFT code, 10 runs (383 atoms): 378 to 1,233 s each on 16 vCPUs (AMD EPYC, Intel Xeon)."]}